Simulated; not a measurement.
{"formula": "C18H15ClN2", "space_group": "P-1", "property": "electric field gradients and quadrupole couplings", "method": {"name": "r²SCAN+rVV10", "program": "dft", "known_error": "In our tests on 74 crystals, 83 quadrupole couplings of various elements lay typically 10% from the measured ones, and within 25% four times in five, though small ones can be far off."}, "notes": ["The gradients are for atoms at rest. Vzz is the tensor's principal value of largest size. A coupling is the size of eQVzz/h, for the isotope's tabulated quadrupole moment Q (Stone, IAEA, INDC(NDS)-0833, 2021). A site's number counts its element's sites in the structure's order.", "Our tests had no ²H, and no ¹⁴N in a molecule. Where water or a CH₃, NH₃ or NH₄ group turns, a measured coupling is an average, and can be far smaller.", "The remaining notes are on the crystal's structure and ground state.", "In a crystal of molecules, the gap in r²SCAN+rVV10 was typically 35 to 45% narrower than by G₀W₀ in our tests."], "caution": "Some of these results are doubtful; see the notes after them.", "values": {"sites": {"C1": {"Vzz_1e21_V_per_m2": 3.16, "asymmetry": 0.06}, "C2": {"Vzz_1e21_V_per_m2": 2.43, "asymmetry": 0.35}, "C3": {"Vzz_1e21_V_per_m2": 3.75, "asymmetry": 0.15}, "C4": {"Vzz_1e21_V_per_m2": 2.67, "asymmetry": 0.32}, "C5": {"Vzz_1e21_V_per_m2": 2.89, "asymmetry": 0.31}, "C6": {"Vzz_1e21_V_per_m2": 2.5, "asymmetry": 0.8}, "C7": {"Vzz_1e21_V_per_m2": 2.45, "asymmetry": 0.23}, "C8": {"Vzz_1e21_V_per_m2": 2.77, "asymmetry": 0.14}, "C9": {"Vzz_1e21_V_per_m2": 3.68, "asymmetry": 0.27}, "C10": {"Vzz_1e21_V_per_m2": 3.01, "asymmetry": 0.19}, "C11": {"Vzz_1e21_V_per_m2": 2.64, "asymmetry": 0.09}, "C12": {"Vzz_1e21_V_per_m2": -2.03, "asymmetry": 0.88}, "C13": {"Vzz_1e21_V_per_m2": 0.72, "asymmetry": 0.53}, "C14": {"Vzz_1e21_V_per_m2": 2.52, "asymmetry": 0.22}, "C15": {"Vzz_1e21_V_per_m2": 3.1, "asymmetry": 0.3}, "C16": {"Vzz_1e21_V_per_m2": 0.61, "asymmetry": 0.77}, "C17": {"Vzz_1e21_V_per_m2": 2.69, "asymmetry": 0.29}, "C18": {"Vzz_1e21_V_per_m2": -3.29, "asymmetry": 0.96}, "H1": {"Vzz_1e21_V_per_m2": 2.87, "asymmetry": 0.07, "isotope": "2H", "quadrupole_coupling_size_MHz": 0.198, "highest_NQR_line_MHz": 0.152}, "H2": {"Vzz_1e21_V_per_m2": 2.75, "asymmetry": 0.07, "isotope": "2H", "quadrupole_coupling_size_MHz": 0.19, "highest_NQR_line_MHz": 0.146}, "H3": {"Vzz_1e21_V_per_m2": 2.77, "asymmetry": 0.01, "isotope": "2H", "quadrupole_coupling_size_MHz": 0.191, "highest_NQR_line_MHz": 0.144}, "H4": {"Vzz_1e21_V_per_m2": 2.78, "asymmetry": 0.02, "isotope": "2H", "quadrupole_coupling_size_MHz": 0.192, "highest_NQR_line_MHz": 0.146}, "H5": {"Vzz_1e21_V_per_m2": 2.61, "asymmetry": 0.05, "isotope": "2H", "quadrupole_coupling_size_MHz": 0.181, "highest_NQR_line_MHz": 0.138}, "H6": {"Vzz_1e21_V_per_m2": 2.87, "asymmetry": 0.05, "isotope": "2H", "quadrupole_coupling_size_MHz": 0.198, "highest_NQR_line_MHz": 0.151}, "H7": {"Vzz_1e21_V_per_m2": 2.92, "asymmetry": 0.06, "isotope": "2H", "quadrupole_coupling_size_MHz": 0.202, "highest_NQR_line_MHz": 0.154}, "H8": {"Vzz_1e21_V_per_m2": 2.91, "asymmetry": 0.06, "isotope": "2H", "quadrupole_coupling_size_MHz": 0.201, "highest_NQR_line_MHz": 0.154}, "H9": {"Vzz_1e21_V_per_m2": 2.82, "asymmetry": 0.07, "isotope": "2H", "quadrupole_coupling_size_MHz": 0.195, "highest_NQR_line_MHz": 0.149}, "H10": {"Vzz_1e21_V_per_m2": 2.84, "asymmetry": 0.04, "isotope": "2H", "quadrupole_coupling_size_MHz": 0.196, "highest_NQR_line_MHz": 0.149}, "H11": {"Vzz_1e21_V_per_m2": 2.88, "asymmetry": 0.08, "isotope": "2H", "quadrupole_coupling_size_MHz": 0.199, "highest_NQR_line_MHz": 0.153}, "H12": {"Vzz_1e21_V_per_m2": 2.78, "asymmetry": 0.04, "isotope": "2H", "quadrupole_coupling_size_MHz": 0.192, "highest_NQR_line_MHz": 0.146}, "H13": {"Vzz_1e21_V_per_m2": 2.78, "asymmetry": 0.02, "isotope": "2H", "quadrupole_coupling_size_MHz": 0.192, "highest_NQR_line_MHz": 0.145}, "H14": {"Vzz_1e21_V_per_m2": 2.77, "asymmetry": 0.03, "isotope": "2H", "quadrupole_coupling_size_MHz": 0.192, "highest_NQR_line_MHz": 0.145}, "H15": {"Vzz_1e21_V_per_m2": 2.85, "asymmetry": 0.07, "isotope": "2H", "quadrupole_coupling_size_MHz": 0.197, "highest_NQR_line_MHz": 0.151}, "N1": {"Vzz_1e21_V_per_m2": -9.11, "asymmetry": 0.28, "isotope": "14N", "quadrupole_coupling_size_MHz": 4.5, "highest_NQR_line_MHz": 3.69}, "N2": {"Vzz_1e21_V_per_m2": -9.03, "asymmetry": 0.19, "isotope": "14N", "quadrupole_coupling_size_MHz": 4.46, "highest_NQR_line_MHz": 3.56}, "Cl": {"Vzz_1e21_V_per_m2": 34.9, "asymmetry": 0.15, "Vzz_axis": "towards a neighbouring C", "isotope": "35Cl", "quadrupole_coupling_size_MHz": 69.0, "highest_NQR_line_MHz": 34.6}}}, "structure": {"cell": {"a": 7.3, "b": 9.304, "c": 11.226, "alpha": 79.07, "beta": 75.08, "gamma": 76.96}, "sites": [["C", "2i", 0.0798, 0.2923, 0.4575], ["C", "2i", 0.1018, 0.1679, 0.5465], ["C", "2i", 0.2375, 0.8905, 0.6926], ["C", "2i", 0.2381, 0.7677, 0.795], ["C", "2i", 0.2128, 0.3822, 0.8315], ["C", "2i", 0.2263, 0.5207, 0.8593], ["C", "2i", 0.2567, 0.7875, 0.9126], ["C", "2i", 0.2202, 0.3809, 0.4196], ["C", "2i", 0.2605, 0.67, 0.0069], ["C", "2i", 0.2241, 0.2572, 0.9182], ["C", "2i", 0.2481, 0.529, 0.9806], ["C", "2i", 0.2615, 0.1309, 0.6015], ["C", "2i", 0.2756, 0.6901, 0.1325], ["C", "2i", 0.2575, 0.3983, 0.0676], ["C", "2i", 0.2476, 0.2631, 0.0383], ["C", "2i", 0.2647, 0.1241, 0.1304], ["C", "2i", 0.3823, 0.3451, 0.4703], ["C", "2i", 0.4003, 0.2226, 0.5614], ["H", "2i", 0.0083, 0.9005, 0.4212], ["H", "2i", 0.0468, 0.6787, 0.5822], ["H", "2i", 0.1416, 0.6764, 0.2013], ["H", "2i", 0.1522, 0.0615, 0.1353], ["H", "2i", 0.2051, 0.8667, 0.6091], ["H", "2i", 0.1958, 0.3785, 0.7391], ["H", "2i", 0.2026, 0.4801, 0.3523], ["H", "2i", 0.2683, 0.8969, 0.9265], ["H", "2i", 0.2165, 0.1517, 0.8934], ["H", "2i", 0.3024, 0.8009, 0.1314], ["H", "2i", 0.2745, 0.403, 0.1598], ["H", "2i", 0.2545, 0.1485, 0.2234], ["H", "2i", 0.3927, 0.609, 0.1644], ["H", "2i", 0.4038, 0.05, 0.1037], ["H", "2i", 0.495, 0.411, 0.4392], ["N", "2i", 0.2199, 0.6395, 0.7685], ["N", "2i", 0.2771, 0.0153, 0.6992], ["Cl", "2i", 0.4006, 0.8179, 0.3725]], "relaxed_in": "r²SCAN+rVV10", "starting_structure": "a measured one from the Crystallography Open Database"}, "ground_state": {"method": "r²SCAN+rVV10", "program": "dft", "energy_above_hull_meV_per_atom": 214, "magnetic_order": "none"}, "notes_on_the_results": {"notes": ["By Löwdin's projections, Cl's p orbital along the axis of Vzz holds 1.28 electrons, and the two across it 1.93 each on average. These counts move charge from anions to cations, so they compare only between sites with like neighbours, and to about 0.03 electron. In our tests such counts followed large changes of a gradient, but not always those of about 10%.", "Where the asymmetry is near 1, Vzz's sign and axis say little.", "The remaining notes are on the crystal's structure and ground state.", "Its volume ends 7% smaller than in the measured structure from which it began. The calculation leaves out thermal and zero-point expansion."]}, "run_times": {"this_property": ["r²SCAN+rVV10 single point with electric field gradients (72 atoms, 60 k-points): 16 s on 16 vCPUs (AMD EPYC).", "r²SCAN+rVV10 single point (72 atoms, 60 k-points): 30 s on 16 vCPUs (AMD EPYC).", "Together these used 12 vCPU-minutes."]}}